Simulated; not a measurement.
{"formula": "SrCa7Mn6Cr2O23", "space_group": "P1", "property": "Bader charges", "method": {"name": "r²SCAN+U (U = 1.7 eV on Mn and 1 eV on Cr), with Bader's analysis of the density", "program": "our DFT code", "known_error": "In our tests on over 100 crystals, our DFT code's and VASP's mean charges of an element differed by 0.01 e in the median, and by about 0.3 e at most, in perchlorates, where our DFT code's match a calculation with all the electrons."}, "notes": ["Sites are numbered by element in the order of the structure's list, and are given only where an element's atoms differ by 0.05 e or more.", "A Bader charge is not an oxidation state: in a salt it's usually smaller, and in an alloy it also counts how the atoms share the space.", "Our own script averages the atoms' charges, and gives any maximum of the density on a bond between two like atoms of a non-metal or metalloid to those atoms.", "The remaining notes are on the crystal's structure and ground state.", "In our tests on oxides, the gap in r²SCAN with a U missed measured ones by 0.5 eV on average, and was about as often too wide as too narrow.", "r²SCAN+U can choose the wrong magnetic order, or give one to a crystal that really has none."], "caution": "The crystal's structure or ground state is in some doubt; see the notes after the results.", "structure": {"cell": {"a": 7.474, "b": 7.551, "c": 7.553, "alpha": 89.95, "beta": 89.77, "gamma": 89.73}, "sites": [["Sr", "1a", -0.0042, 0.0003, 0.0024], ["Ca", "1a", 0.0182, 0.5171, 0.9897], ["Ca", "1a", 0.4489, 0.4862, 0.4954], ["Ca", "1a", 0.4743, 0.9628, 0.4963], ["Ca", "1a", 0.4858, 0.9941, 0.9985], ["Ca", "1a", 0.507, 0.505, 0.9965], ["Ca", "1a", 0.9859, 0.4777, 0.5027], ["Ca", "1a", 0.9873, 0.9737, 0.5042], ["Mn", "1a", 0.2416, 0.737, 0.2476], ["Mn", "1a", 0.243, 0.2383, 0.7514], ["Mn", "1a", 0.2431, 0.7395, 0.7471], ["Mn", "1a", 0.7375, 0.2437, 0.7411], ["Mn", "1a", 0.7408, 0.7369, 0.745], ["Mn", "1a", 0.7426, 0.733, 0.2423], ["Cr", "1a", 0.2389, 0.2388, 0.2505], ["Cr", "1a", 0.7302, 0.2489, 0.2718], ["O", "1a", 0.1958, 0.2647, -0.0057], ["O", "1a", 0.2068, 0.4948, 0.2811], ["O", "1a", 0.2107, 0.4899, 0.7162], ["O", "1a", 0.2186, 0.7716, 0.4988], ["O", "1a", 0.273, 0.7086, 0.9957], ["O", "1a", 0.2753, 0.9867, 0.7754], ["O", "1a", 0.2737, 0.9818, 0.2234], ["O", "1a", 0.2894, 0.2139, 0.508], ["O", "1a", 0.4929, 0.2776, 0.2075], ["O", "1a", 0.4929, 0.7048, 0.7092], ["O", "1a", 0.494, 0.2668, 0.8038], ["O", "1a", 0.4932, 0.7044, 0.2787], ["O", "1a", 0.7031, 0.7642, 0.9888], ["O", "1a", 0.6991, 0.305, 0.4874], ["O", "1a", 0.7094, 0.9925, 0.7182], ["O", "1a", 0.7106, 0.0203, 0.228], ["O", "1a", 0.7788, 0.4905, 0.7803], ["O", "1a", 0.777, 0.45, 0.163], ["O", "1a", 0.7804, 0.7207, 0.4935], ["O", "1a", 0.9905, 0.2085, 0.7134], ["O", "1a", 0.9936, 0.7689, 0.7747], ["O", "1a", 0.9929, 0.7614, 0.2167], ["O", "1a", 0.9807, 0.2081, 0.2991]], "relaxed_in": "r²SCAN+U (U = 1.7 eV on Mn and 1 eV on Cr)", "starting_structure": "a calculated one from the Alexandria database"}, "values": {"mean_charges_e": {"Sr": 1.6, "Ca": 1.6, "Mn": 1.94, "Cr": 2.0, "O": -1.24}, "charges_of_unlike_sites_e": {"Mn1": 2.01, "Mn2": 2.01, "Mn3": 2.01, "Mn4": 1.76, "Mn5": 2.02, "Mn6": 1.85, "Cr1": 1.91, "Cr2": 2.08, "O1": -1.26, "O2": -1.26, "O3": -1.23, "O4": -1.23, "O5": -1.23, "O6": -1.22, "O7": -1.27, "O8": -1.26, "O9": -1.22, "O10": -1.21, "O11": -1.24, "O12": -1.26, "O13": -1.23, "O14": -1.14, "O15": -1.28, "O16": -1.22, "O17": -1.23, "O18": -1.2, "O19": -1.27, "O20": -1.26, "O21": -1.22, "O22": -1.25, "O23": -1.27}, "mean_basin_volumes_Å3": {"Sr": 15.2, "Ca": 11.2, "Mn": 7.2, "Cr": 7.2, "O": 12.0}}, "ground_state": {"method": "r²SCAN+U", "program": "our DFT code", "energy_above_hull_meV_per_atom": 55, "magnetic_order": "ferrimagnetic", "kind_of_order_is_decided_in_this_method": false}, "notes_on_the_results": {"notes": ["The remaining notes are on the crystal's structure and ground state.", "The magnetic order is undecided, since the lowest states are too close to rank with confidence."]}, "run_times": {"this_property": ["Our DFT code, r²SCAN+U single point with Bader charges (39 atoms, 224 k-points, spin-polarised): 12 min on 16 vCPUs (Intel Xeon)."]}}